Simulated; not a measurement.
{"formula": "NiPd4Au", "space_group": "Pmmm", "property": "magnetic ground state among collinear orders", "method": {"name": "r²SCAN", "program": "dft", "known_error": "On metals of V to Ni other than oxides and halides in our tests, it told rightly whether a magnet has a net moment or is an antiferromagnet in 82 of 96, made strong magnets' net moments 14% too large on average, and gave moments to 13 of 22 that have no magnetic order. Its competing phases and elements may have used any of our builds. Put on one zero, their energies agreed within 0.13 meV per atom in nine of ten, but about one magnetic run in fifty ended in another state."}, "notes": ["The moments are spins alone, and a site's is that within a sphere whose radius is about 0.4 of its atom's shortest bond.", "A label such as Pd1 counts that element's sites, in the structure's order.", "The values with spin–orbit coupling rest on a further run, with no atom moved and the spins started along c. All the others leave it out.", "Moments that are too large can reverse the polarisation's sign, as they do in iron.", "In our tests r²SCAN made most magnetic metals' net moments too large, a few by over half. A weak moment can be several times too large, and even a large one may not be real."], "caution": "Some of these results are doubtful; see the notes after them.", "structure": {"cell": {"a": 2.772, "b": 3.861, "c": 8.325}, "sites": [["Ni", "1a", 0, 0, 0], ["Pd", "2q", 0, 0, 0.3197], ["Pd", "2t", 0.5, 0.5, 0.1564], ["Au", "1h", 0.5, 0.5, 0.5]], "relaxed_in": "r²SCAN", "starting_structure": "a calculated one from the Alexandria database"}, "values": {"magnetic_order": "ferromagnetic", "kind_of_order_is_decided_in_this_method": true, "net_moment_μB_per_formula_unit": 1.95, "magnetisation_T": 0.26, "site_moments_μB": {"Ni": 1.21, "Pd1": 0.16, "Pd2": 0.26, "Au": 0.03}, "spin_polarisation_at_fermi_level_percent": -64, "with_spin_orbit": {"sizes_of_spin_moments_μB": {"Ni": 1.2, "Pd": {"from": 0.14, "to": 0.25}}, "net_spin_moment_μB_per_formula_unit": 1.89}, "without_it_on_the_same_k_points": {"sizes_of_spin_moments_μB": {"Ni": 1.21, "Pd": {"from": 0.15, "to": 0.26}}, "net_spin_moment_μB_per_formula_unit": 1.93}, "list_of_orders": [{"order": "parallel spins", "energy_meV_per_magnetic_atom": 0}, {"order": "spins opposed in none of the Ni–Ni pairs at 2.77 Å, none at 3.86 Å and all at 8.32 Å", "energy_meV_per_magnetic_atom": 5.0}, {"order": "spins opposed in none of the Ni–Ni pairs at 2.77 Å, half at 3.86 Å and none at 8.32 Å", "energy_meV_per_magnetic_atom": 46}, {"order": "spins opposed in half of the Ni–Ni pairs at 2.77 Å, none at 3.86 Å and none at 8.32 Å", "energy_meV_per_magnetic_atom": 62}, {"order": "spins opposed in all of the Ni–Ni pairs at 2.77 Å, all at 3.86 Å and all at 8.32 Å", "energy_meV_per_magnetic_atom": 92}]}, "ground_state": {"method": "r²SCAN", "program": "dft", "energy_above_hull_meV_per_atom": 39}, "notes_on_the_results": {"notes": ["By their coarse meshes of k-points, the list's energies can be several meV off.", "The polarisation is averaged over about 0.1 eV, and is negative since it favours the minority spin.", "This is the lowest state found from 12 collinear starts. The list's distances and energies, per Ni, are from rougher runs with fewer k-points, on the structure relaxed from parallel spins. With the full k-points, and relaxed only where that promised a gain, the best other state lies 7.9 meV per Ni higher. The list leaves out further states, from +79 up."]}}